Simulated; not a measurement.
{"material": "amorphous C₅₈H₂₃Si₁₃N₆ at 2.253 g/cm³", "family": "covalent amorphous films", "design": {"base": "C", "second": "N", "second_percent": 6, "third": "Si", "third_percent": 13, "fourth": "H", "fourth_percent": 23, "packing": 82}, "nominal_atomic_percent": {"C": 58.0, "H": 23.0, "N": 6.0, "Si": 13.0}, "method": "One cell of this glass, which learned potentials quenched from the melt and DFT then relaxed. One cell's values scatter about the glass's. Springs hindered gas molecules from forming while it was hot, and where there is Si they also hinder any O from bonding to C or H. The density is an input. So fast a quench leaves far more dangling bonds than a real film has, and the composition may really crystallise or unmix. VASP then calculated the cells in r²SCAN+rVV10 at one k-point, without spin. A cell counts as relaxed if no force is over 0.15 eV/Å. A learned potential proposes how the ions follow a strain or a field, and directions in which it slides are pinned. That can leave one cell's modulus a fifth too high. The moduli are Voigt's averages, an upper bound. Neighbours are counted within 0.4 Å of the sum of their covalent radii but not across four-membered rings, and their means are over the atoms other than hydrogen. The mean bond length averages each kind of bond's median, and leaves out bonds to hydrogen. The formation energy is from the elements' crystals and molecules, whose runs had their own cutoff and k-meshes, with no correction. The electrons' responses are plain r²SCAN's. The spectrum is of independent electrons on a finer mesh, with the empty bands raised by HSE06's shift. The index is at 633 nm, from ε∞ in a finite field, with that spectrum's dispersion. A defect's absorption can pull a cell's index below √ε∞.", "check_against_measurements": {"summary": "Against measurements on deposited films, at their measured densities, this method's mean error, and its root-mean-square error in a change, were: Young's modulus 15% high and 31% (9 cases, and 4 with no value); index 31% high and 76% (10 cases, and 7 with no value); dielectric constant κ 4% low and 23% (13 cases, and 1 with no value). Over amorphous materials of all sorts, they were 1% high and 2% for 50 bond lengths, and 1% high and 13% for 53 coordination numbers. The index did no better than predicting no change. No formation energy or thermal conductivity was compared.", "properties": {"Young's modulus": {"bar": "missed, with an error in a change of 31%, against a bar of 22% and 143% for predicting no change", "least_change_taken_as_resolved": "37%"}, "dielectric constant κ": {"bar": "missed, with an error in a change of 23%, against a bar of 15% and 40% for predicting no change", "least_change_taken_as_resolved": "27%"}, "mean bond length": {"bar": "missed, with an error in a change of 2.7% among films, against a bar of 2% and 22% for predicting no change", "least_change_taken_as_resolved": "4%"}, "mean coordination number": {"bar": "missed, with an error in a change of 13% (15% among films), against a bar of 10% and 69% for predicting no change", "least_change_taken_as_resolved": "17%"}}, "failed": {"refractive index": "an error in a change of 76%, against a bar of 3.5% and 18% for predicting no change"}}, "atoms_in_the_cell": {"C": 68, "H": 27, "N": 7, "Si": 15}, "density_g_per_cm3": 2.253, "youngs_modulus_gpa": 180.606, "mean_coordination": 3.411, "mean_bond_length_angstrom": 1.615, "formation_energy_ev_per_atom": 0.224, "pressure_gpa": 4.38, "bulk_modulus_gpa": 127.471, "shear_modulus_gpa": 71.45, "hse06_gap_between_levels_at_gamma_ev": 0.299, "failures": ["It gave no response to a field. Its gap in r²SCAN is under 0.25 eV, which is too narrow for a finite field."], "structure_from_the_learned_potential": {"cubic_cell_side_angstrom": 10.016, "positions_angstrom": {"C": [[3.642, 7.59, 0.487], [4.053, 0.961, 8.67], [8.56, 1.996, 4.5], [8.764, 6.625, 8.994], [1.485, 3.908, 5.678], [0.249, 0.179, 8.804], [3.539, 0.928, 9.972], [3.728, 2.749, 6.102], [9.419, 9.763, 7.756], [1.449, 9.464, 9.268], [2.33, 1.37, 4.616], [7.89, 4.278, 4.941], [6.01, 0.856, 2.814], [0.101, 6.308, 9.1], [4.282, 3.815, 0.174], [2.916, 4.09, 6.252], [8.315, 7.65, 8.095], [4.902, 2.636, 6.991], [2.875, 4.049, 3.055], [7.573, 9.89, 6.273], [4.604, 8.323, 9.642], [8.223, 0.418, 7.462], [6.743, 8.318, 3.486], [0.599, 7.635, 7.208], [8.695, 4.56, 3.837], [9.208, 3.521, 9.055], [5.111, 1.869, 8.059], [2.485, 6.817, 8.555], [1.145, 3.089, 0.562], [7.255, 7.312, 4.499], [1.721, 0.058, 4.317], [3.912, 9.894, 7.773], [0.8, 1.773, 0.529], [3.408, 0.15, 6.433], [5.91, 8.575, 7.471], [4.328, 1.461, 1.056], [5.132, 2.623, 0.688], [2.746, 6.7, 9.995], [9.959, 1.337, 9.469], [4.175, 9.878, 5.19], [6.452, 1.842, 8.712], [8.931, 2.178, 8.952], [4.424, 8.467, 8.088], [7.904, 2.852, 5.311], [6.315, 1.997, 0.059], [1.446, 7.549, 6.088], [8.698, 7.176, 4.768], [6.447, 6.314, 5.014], [1.068, 6.826, 8.249], [4.649, 0.701, 2.181], [3.74, 9.81, 2.747], [3.239, 0.137, 4.095], [3.339, 7.381, 7.615], [5.514, 9.691, 5.113], [7.81, 1.526, 8.241], [9.38, 8.332, 7.412], [0.309, 3.996, 9.838], [1.88, 5.713, 0.748], [1.485, 0.765, 1.375], [2.344, 0.085, 0.295], [6.293, 9.357, 6.299], [0.662, 5.329, 9.984], [6.906, 8.026, 8.247], [5.005, 6.552, 4.996], [2.754, 7.185, 6.269], [2.784, 1.527, 6.093], [6.411, 9.826, 3.905], [6.916, 5.092, 5.524]], "H": [[5.848, 7.929, 3.001], [4.175, 2.756, 5.1], [4.229, 4.023, 9.123], [4.686, 9.342, 0.008], [1.938, 1.686, 6.767], [1.346, 9.527, 5.176], [8.61, 4.235, 8.503], [2.776, 9.211, 0.734], [8.846, 6.535, 5.63], [6.096, 1.85, 3.275], [7.309, 2.515, 6.147], [2.034, 9.15, 8.413], [9.203, 2.855, 1.857], [2.842, 4.326, 7.32], [7.638, 3.881, 0.084], [1.016, 7.525, 5.094], [5.748, 3.222, 6.687], [0.97, 4.867, 5.574], [9.202, 8.109, 4.943], [2.175, 1.353, 1.99], [8.484, 1.263, 1.529], [2.541, 9.498, 6.373], [1.097, 8.541, 9.73], [6.28, 4.654, 6.274], [3.878, 3.67, 3.278], [0.859, 3.328, 6.361], [4.799, 7.566, 5.324]], "N": [[2.805, 5.497, 3.598], [1.648, 8.009, 2.54], [7.22, 4.605, 0.644], [7.296, 9.192, 0.849], [5.46, 5.387, 2.48], [8.649, 6.91, 1.846], [9.152, 9.489, 3.156]], "Si": [[9.455, 3.032, 3.267], [0.839, 9.565, 2.78], [4.424, 6.366, 3.226], [3.431, 5.716, 5.42], [1.42, 6.315, 2.59], [5.666, 4.376, 1.253], [6.405, 7.928, 9.99], [2.674, 4.024, 1.135], [8.149, 0.262, 4.495], [1.625, 3.012, 4.021], [3.374, 8.154, 2.253], [7.132, 0.851, 1.254], [8.071, 8.477, 2.221], [9.242, 6.136, 3.289], [7.758, 6.207, 0.519]]}}, "structure_relaxed_by_dft": {"cubic_cell_side_angstrom": 10.016, "positions_angstrom": {"C": [[3.655, 7.579, 0.468], [4.083, 0.964, 8.673], [8.585, 1.979, 4.514], [8.767, 6.637, 9.003], [1.455, 3.934, 5.687], [0.284, 0.184, 8.791], [3.556, 0.913, 9.969], [3.7, 2.754, 6.099], [9.46, 9.788, 7.727], [1.454, 9.445, 9.284], [2.304, 1.378, 4.623], [7.856, 4.254, 4.95], [5.998, 0.881, 2.842], [0.1, 6.32, 9.117], [4.256, 3.795, 0.128], [2.886, 4.094, 6.265], [8.32, 7.677, 8.108], [4.891, 2.647, 6.966], [2.88, 4.046, 3.069], [7.597, 9.85, 6.282], [4.616, 8.304, 9.627], [8.252, 0.424, 7.435], [6.727, 8.318, 3.499], [0.596, 7.633, 7.207], [8.658, 4.538, 3.817], [9.209, 3.531, 9.064], [5.139, 1.886, 8.039], [2.489, 6.821, 8.543], [1.153, 3.098, 0.557], [7.264, 7.311, 4.516], [1.705, 0.055, 4.329], [3.916, 9.902, 7.756], [0.814, 1.781, 0.526], [3.39, 0.163, 6.439], [5.912, 8.607, 7.472], [4.31, 1.49, 1.079], [5.13, 2.603, 0.616], [2.756, 6.681, 9.977], [9.983, 1.338, 9.463], [4.16, 9.884, 5.193], [6.487, 1.879, 8.683], [8.942, 2.171, 8.956], [4.439, 8.45, 8.071], [7.904, 2.843, 5.324], [6.331, 1.997, 0.04], [1.447, 7.511, 6.085], [8.728, 7.164, 4.75], [6.475, 6.323, 5.051], [1.064, 6.818, 8.24], [4.63, 0.753, 2.196], [3.732, 9.825, 2.761], [3.224, 0.178, 4.096], [3.351, 7.393, 7.607], [5.499, 9.697, 5.13], [7.83, 1.519, 8.234], [9.387, 8.352, 7.406], [0.307, 4.0, 9.837], [1.907, 5.718, 0.743], [1.499, 0.768, 1.368], [2.351, 0.078, 0.302], [6.276, 9.388, 6.315], [0.665, 5.337, 9.993], [6.93, 8.068, 8.251], [5.025, 6.523, 4.992], [2.767, 7.19, 6.26], [2.754, 1.532, 6.104], [6.396, 9.817, 3.914], [6.952, 5.093, 5.597]], "H": [[5.831, 7.91, 3.01], [4.144, 2.764, 5.09], [4.168, 4.032, 9.08], [4.665, 9.337, 9.997], [1.904, 1.689, 6.779], [1.33, 9.504, 5.182], [8.606, 4.245, 8.511], [2.776, 9.191, 0.735], [8.871, 6.515, 5.617], [6.119, 1.875, 3.31], [7.336, 2.503, 6.183], [2.05, 9.101, 8.45], [9.193, 2.739, 1.862], [2.829, 4.326, 7.339], [7.663, 3.898, 0.089], [1.007, 7.399, 5.1], [5.724, 3.238, 6.62], [0.953, 4.9, 5.552], [9.254, 8.09, 4.934], [2.18, 1.345, 2.007], [8.47, 1.303, 1.574], [2.55, 9.469, 6.399], [1.082, 8.542, 9.778], [6.403, 4.719, 6.453], [3.88, 3.662, 3.304], [0.803, 3.375, 6.368], [4.784, 7.538, 5.31]], "N": [[2.808, 5.505, 3.59], [1.651, 8.0, 2.536], [7.161, 4.654, 0.531], [7.279, 9.201, 0.855], [5.444, 5.389, 2.43], [8.637, 6.896, 1.841], [9.144, 9.481, 3.138]], "Si": [[9.437, 3.022, 3.271], [0.839, 9.561, 2.775], [4.445, 6.377, 3.219], [3.447, 5.7, 5.41], [1.416, 6.292, 2.573], [5.636, 4.394, 1.187], [6.409, 7.959, 9.994], [2.683, 4.017, 1.146], [8.161, 0.245, 4.496], [1.604, 3.025, 4.033], [3.381, 8.146, 2.243], [7.121, 0.865, 1.268], [8.051, 8.458, 2.23], [9.233, 6.102, 3.282], [7.748, 6.234, 0.506]]}}, "run_times": ["melt and quenches on learned NEPs in LAMMPS, and an anneal on PET-MAD-S 1.6, 6 runs (116 to 119 atoms): 6,453 to 7,097 s each on 4 vCPUs (AMD EPYC).", "r²SCAN+rVV10 relaxation in VASP, 5 runs (116 to 119 atoms): 419 to 567 s each on 16 vCPUs (AMD EPYC, Intel Xeon).", "r²SCAN response to a field in VASP, with no result, 2 runs: 36 to 53 s each on 16 vCPUs (Intel Xeon).", "r²SCAN+rVV10 elastic constants in VASP, 5 runs (116 to 119 atoms): 634 to 971 s each on 16 vCPUs (AMD EPYC).", "HSE06 levels in VASP, 3 runs (117 to 119 atoms): 80 to 98 s each on 16 vCPUs (AMD EPYC).", "r²SCAN optical spectrum in VASP, 3 runs (117 to 119 atoms): 273 to 535 s each on 16 vCPUs (AMD EPYC, Intel Xeon).", "r²SCAN response to a field in VASP (119 atoms): 2,428 s on 16 vCPUs (AMD EPYC).", "r²SCAN+rVV10 force constants in VASP (119 atoms): 515 s on 16 vCPUs (AMD EPYC)."]}